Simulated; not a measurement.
{"series": "XPS lines: Impurities in place of O at interface 1, in a stack of amorphous Al₂O₃ between TaN(001) electrodes with 4.8 more O per nm², by the element", "what_changes": "the element. The atom with the hole differs too, as each member says", "about": "These values are gathered from the members' own records, and the series may have further members that aren't given here. A pair of members is compared in the methods that have both. The methods disagree on it if two put it in opposite orders, each by more than any stated margin, and it's otherwise too close to tell if one is within that margin. Signs are counted likewise. A percentage is null where the mean size is within the margin. Agreement between methods doesn't show that they're right.", "quantities": [{"quantity": "the change that the defect makes in an atom's Al 2p binding energy, in eV", "methods_and_checks": ["XPS binding energies by ΔSCF in VASP 6.6.1, with plane waves to 420 eV and PAW potentials, in the meta-GGA r²SCAN, the meta-GGA LAK and the GGA PBEsol, each self-consistent. A binding energy is the total energy with one core electron taken from one atom, less the ground state's, with the atoms held. The valence electrons relax about the hole. The hole is spherical and has no spin, and the other core electrons are frozen, so there are no multiplets, spin–orbit splittings, satellites or widths. The structures were relaxed beforehand in our DFT code's r²SCAN. The runs have the one k-point (¼, ¼, 0), 0.2 eV of Gaussian smearing and no spin. The electron goes to the Fermi level, so the cell stays neutral. The hole's periodic images are removed by this study's own model of a Gaussian charge between grounded plates, with the oxide's calculated optical permittivity. The metal's electrons screen the hole, partly on its own atom, whose gain is counted in the bands within about 1 eV of the Fermi level. Holes are made only in the metal and within about 5.5 Å of it, since in so small a cell a further one and its images can pull the oxide's conduction band down to the Fermi level. The defect has the lowest form that a search found near its site, from starts that were built by rule or proposed by learned potentials. It's named as it was built, and its bonds show what it became. Only a few of the added and near atoms have a hole. Most near ones were picked for a bond to an added atom or for the largest change of their potential in our DFT code, so they aren't typical. The Fermi level sets its charge. Its own images are removed by that model too, with the static permittivity and a charge that is fitted to the far atoms' levels. Each binding energy is calculated as a difference from the same line in a gas, and put on an absolute scale by the measured Al 2p at 79.33 eV in Al(C₅H₇O₂)₃ (as given in Schaaf, Lawrence Berkeley Laboratory preprint LBL-4176, 1975, on an old scale that is probably about 0.2 eV low). A shift uses no measured value. Against measurements, this study's HSE06 values (r²SCAN's at metals) were off on average by 0.32 eV (28.4%) in 55 shifts of atoms at interfaces or defects (with the right sign in 50 of the 51 of 0.3 eV or more), 0.33 eV (12.1%) in 16 shifts between layers (with the right sign in 16 of the 16 of 0.3 eV or more) and 0.42 eV (42% of a typical shift of 1 eV) in 38 lines counted from another element's or from a metal's Fermi level. Our marks are 25% with nine right signs in ten for each of the first two groups, and 0.5 eV for the third. By those, the first misses. Without GeO₂'s values, whose miss led us to change Ge's PAW file, the first group was 0.29 eV (26.6%) off, and the first misses. 49 more measured values have no calculated one. A measured peak's assignment to a bonding is itself often inferred, and some were measured on another shell, as Ga's and Ge's 3d. As a test of the frozen core, HSE06's shifts between gas molecules were set against all-electron ΔSCF in PySCF: Al 2p was, on average over 2 shifts, 0.15 eV (12%) off. Each value is one atom's, in one small model, and atoms of one bonding differ by a few tenths of an eV in a glass. The core is frozen but for the hole."], "members": [{"member": "C in place of O (built at O190), 2.1 Å into the amorphous Al₂O₃ from the electrode's outer plane at interface 1: Al217, bonded to the added C, with bonds to five O and one C", "r²SCAN": -1.09, "LAK": -1.13, "PBEsol": -1.03}, {"member": "F in place of O (built at O190), 2.1 Å into the amorphous Al₂O₃ from the electrode's outer plane at interface 1: Al217, bonded to the added F, with bonds to five O and one F", "r²SCAN": 0.5, "LAK": 0.52, "PBEsol": 0.47}], "agreement": {"margin": 0.1, "all methods": {"on_each_member's_sign": {"agree": 2, "disagree": 0}, "on_each_pair's_order": {"agree": 1, "disagree": 0}}, "LAK against r²SCAN": {"on_each_member's_sign": {"agree": 2, "disagree": 0}, "on_each_pair's_order": {"agree": 1, "disagree": 0}, "mean_difference": -0.01, "mean_absolute_difference_as_percent_of_the_mean_size": 3.8, "mean_absolute_difference_in_changes_between_members_as_percent_of_their_mean_size": 3.8}, "PBEsol against r²SCAN": {"on_each_member's_sign": {"agree": 2, "disagree": 0}, "on_each_pair's_order": {"agree": 1, "disagree": 0}, "mean_difference": 0.015, "mean_absolute_difference_as_percent_of_the_mean_size": 5.7, "mean_absolute_difference_in_changes_between_members_as_percent_of_their_mean_size": 5.7}}}, {"quantity": "the change that the defect makes in an atom's Ta 4f binding energy, in eV", "methods_and_checks": ["XPS binding energies by ΔSCF in VASP 6.6.1, with plane waves to 420 eV and PAW potentials, in the meta-GGA r²SCAN, the meta-GGA LAK and the GGA PBEsol, each self-consistent. A binding energy is the total energy with one core electron taken from one atom, less the ground state's, with the atoms held. The valence electrons relax about the hole. The hole is spherical and has no spin, and the other core electrons are frozen, so there are no multiplets, spin–orbit splittings, satellites or widths. The structures were relaxed beforehand in our DFT code's r²SCAN. The runs have the one k-point (¼, ¼, 0), 0.2 eV of Gaussian smearing and no spin. The electron goes to the Fermi level, so the cell stays neutral. The hole's periodic images are removed by this study's own model of a Gaussian charge between grounded plates, with the oxide's calculated optical permittivity. The metal's electrons screen the hole, partly on its own atom, whose gain is counted in the bands within about 1 eV of the Fermi level. Holes are made only in the metal and within about 5.5 Å of it, since in so small a cell a further one and its images can pull the oxide's conduction band down to the Fermi level. The defect has the lowest form that a search found near its site, from starts that were built by rule or proposed by learned potentials. It's named as it was built, and its bonds show what it became. Only a few of the added and near atoms have a hole. Most near ones were picked for a bond to an added atom or for the largest change of their potential in our DFT code, so they aren't typical. The Fermi level sets its charge. Its own images are removed by that model too, with the static permittivity and a charge that is fitted to the far atoms' levels. Each binding energy is calculated as a difference from the same line in a gas. A shift uses no measured value. Against measurements, this study's HSE06 values (r²SCAN's at metals) were off on average by 0.32 eV (28.4%) in 55 shifts of atoms at interfaces or defects (with the right sign in 50 of the 51 of 0.3 eV or more), 0.33 eV (12.1%) in 16 shifts between layers (with the right sign in 16 of the 16 of 0.3 eV or more) and 0.42 eV (42% of a typical shift of 1 eV) in 38 lines counted from another element's or from a metal's Fermi level. Our marks are 25% with nine right signs in ten for each of the first two groups, and 0.5 eV for the third. By those, the first misses. Without GeO₂'s values, whose miss led us to change Ge's PAW file, the first group was 0.29 eV (26.6%) off, and the first misses. 49 more measured values have no calculated one. A measured peak's assignment to a bonding is itself often inferred, and some were measured on another shell, as Ga's and Ge's 3d. As a test of the frozen core, HSE06's shifts between gas molecules were set against all-electron ΔSCF in PySCF: Ta 4f was, in one shift, 0.02 eV (1%) too small. Each value is one atom's, in one small model, and atoms of one bonding differ by a few tenths of an eV in a glass. The core is frozen but for the hole."], "members": [{"member": "C in place of O (built at O190), 2.1 Å into the amorphous Al₂O₃ from the electrode's outer plane at interface 1: Ta128, bonded to the added C, with bonds to five N and one C", "r²SCAN": -1.39, "LAK": -1.41, "PBEsol": -1.29}, {"member": "F in place of O (built at O190), 2.1 Å into the amorphous Al₂O₃ from the electrode's outer plane at interface 1: Ta128, bonded to the added F, with bonds to five N and one F", "r²SCAN": -0.22, "LAK": -0.24, "PBEsol": -0.16}], "agreement": {"margin": 0.1, "all methods": {"on_each_member's_sign": {"agree": 2, "disagree": 0}, "on_each_pair's_order": {"agree": 1, "disagree": 0}}, "LAK against r²SCAN": {"on_each_member's_sign": {"agree": 2, "disagree": 0}, "on_each_pair's_order": {"agree": 1, "disagree": 0}, "mean_difference": -0.02, "mean_absolute_difference_as_percent_of_the_mean_size": 2.5, "mean_absolute_difference_in_changes_between_members_as_percent_of_their_mean_size": 0.0}, "PBEsol against r²SCAN": {"on_each_member's_sign": {"agree": 2, "disagree": 0}, "on_each_pair's_order": {"agree": 1, "disagree": 0}, "mean_difference": 0.08, "mean_absolute_difference_as_percent_of_the_mean_size": 9.9, "mean_absolute_difference_in_changes_between_members_as_percent_of_their_mean_size": 3.4}}}]}